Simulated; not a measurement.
{"series": "Zn adatoms on TiN(111), with different endings", "what_changes": "the surface's ending", "about": "These values are gathered from the members' own records, and the series may have further members that aren't given here. A pair of members is compared in the methods that have both. The methods disagree on it if two put it in opposite orders, each by more than any stated margin, and it's otherwise too close to tell if one is within that margin. Signs are counted likewise. A percentage is null where the mean size is within the margin. Agreement between methods doesn't show that they're right.", "quantities": [{"quantity": "barrier for hopping, in the easiest direction, in eV", "methods_and_checks": ["Plane-wave PAW in the DFT code. Sites and paths were searched on a learned potential that was corrected to each member's first method, and were converged in every semilocal one, while any hybrid's values are single points. A barrier for hopping is the highest saddle on the lowest route that was found from the adatom's lowest site to a copy of it, less that site's energy. On flat faces, mostly of metals, r²SCAN+rVV10's barriers have a median error of 26% against 87 measurements, which misses our mark of 20%. Only 9 of them weren't on metals."], "members": [{"member": "TiN(111), with a full layer of F in the places of the next N", "note": "Its own record lists a doubt.", "r²SCAN+rVV10": 0.002, "rev-vdW-DF2": 0.001, "RPBE": 0.008}, {"member": "TiN(111), with a full layer of NH in the places of the next N", "note": "Its own record lists a doubt, and the adatom is only metastable on the surface. The search's lowest site opens no bond of the surface's caps. A separate start, with the atom inside one of the surface's bonds to H, ended with one N–H bond open, 0.87 eV lower in r²SCAN+rVV10. So any barriers are those of a metastable adatom, and the barrier to that reaction wasn't calculated. Any adsorption energy in this series is that of the opened structure.", "r²SCAN+rVV10": 0.014, "rev-vdW-DF2": 0.008, "RPBE": 0.0}, {"member": "TiN(111), with a full layer of O in the places of the next N", "note": "Its own record lists a doubt.", "r²SCAN+rVV10": 0.001, "rev-vdW-DF2": 0.01, "RPBE": 0.001}, {"member": "bare TiN(111), ending in Ti", "note": "Its own record lists a doubt.", "rev-vdW-DF2": 0.126, "r²SCAN+rVV10": 0.119, "RPBE": 0.111}], "agreement": {"margin": 0.02, "all methods": {"on_each_member's_sign": {"agree": 1, "disagree": 0, "too_close_to_tell": 3}, "on_each_pair's_order": {"agree": 3, "disagree": 0, "too_close_to_tell": 3}}, "rev-vdW-DF2 against r²SCAN+rVV10": {"on_each_member's_sign": {"agree": 1, "disagree": 0, "too_close_to_tell": 3}, "on_each_pair's_order": {"agree": 3, "disagree": 0, "too_close_to_tell": 3}, "mean_difference": 0.00225, "mean_absolute_difference_as_percent_of_the_mean_size": 16.9, "mean_absolute_difference_in_changes_between_members_as_percent_of_their_mean_size": 14.5}, "RPBE against r²SCAN+rVV10": {"on_each_member's_sign": {"agree": 1, "disagree": 0, "too_close_to_tell": 3}, "on_each_pair's_order": {"agree": 3, "disagree": 0, "too_close_to_tell": 3}, "mean_difference": -0.004, "mean_absolute_difference_as_percent_of_the_mean_size": 20.6, "mean_absolute_difference_in_changes_between_members_as_percent_of_their_mean_size": 18.6}}}, {"quantity": "adsorption energy, in eV", "methods_and_checks": ["Plane-wave PAW in the DFT code. Sites and paths were searched on a learned potential that was corrected to each member's first method, and were converged in every semilocal one, while any hybrid's values are single points. An adsorption energy is from the clean slab and the free atom, and is negative where the atom binds. Against 26 measured adsorption energies of metal atoms, nearly all on metals, r²SCAN+rVV10's median error is 26% (0.53 eV; always guessing the measured median gives 15%), and it binds too strongly in 21. That misses our mark of 10%."], "members": [{"member": "TiN(111), with a full layer of F in the places of the next N", "note": "Its own record lists a doubt.", "r²SCAN+rVV10": -0.113, "rev-vdW-DF2": -0.103, "RPBE": -0.023}, {"member": "TiN(111), with a full layer of NH in the places of the next N", "note": "Its own record lists a doubt, and the adatom is only metastable on the surface. The search's lowest site opens no bond of the surface's caps. A separate start, with the atom inside one of the surface's bonds to H, ended with one N–H bond open, 0.87 eV lower in r²SCAN+rVV10. So any barriers are those of a metastable adatom, and the barrier to that reaction wasn't calculated. Any adsorption energy in this series is that of the opened structure.", "r²SCAN+rVV10": -1.082, "rev-vdW-DF2": -0.489, "RPBE": -0.041}, {"member": "TiN(111), with a full layer of O in the places of the next N", "note": "Its own record lists a doubt.", "r²SCAN+rVV10": -0.158, "rev-vdW-DF2": -0.146, "RPBE": -0.014}, {"member": "bare TiN(111), ending in Ti", "note": "Its own record lists a doubt.", "rev-vdW-DF2": -1.582, "r²SCAN+rVV10": -1.911, "RPBE": -1.209}], "agreement": {"margin": 0.02, "all methods": {"on_each_member's_sign": {"agree": 3, "disagree": 0, "too_close_to_tell": 1}, "on_each_pair's_order": {"agree": 4, "disagree": 0, "too_close_to_tell": 2}}, "rev-vdW-DF2 against r²SCAN+rVV10": {"on_each_member's_sign": {"agree": 4, "disagree": 0}, "on_each_pair's_order": {"agree": 6, "disagree": 0}, "mean_difference": 0.236, "mean_absolute_difference_as_percent_of_the_mean_size": 28.9, "mean_absolute_difference_in_changes_between_members_as_percent_of_their_mean_size": 32.7}, "RPBE against r²SCAN+rVV10": {"on_each_member's_sign": {"agree": 3, "disagree": 0, "too_close_to_tell": 1}, "on_each_pair's_order": {"agree": 4, "disagree": 0, "too_close_to_tell": 2}, "mean_difference": 0.494, "mean_absolute_difference_as_percent_of_the_mean_size": 60.6, "mean_absolute_difference_in_changes_between_members_as_percent_of_their_mean_size": 54.0}}}]}